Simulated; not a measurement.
{"formula": "RhIrPt", "space_group": "P3m1", "property": "Bader charges", "method": {"name": "r²SCAN, with Bader's analysis of the density", "program": "our DFT code", "known_error": "In our tests on over 100 crystals, our DFT code's and VASP's mean charges of an element differed by 0.01 e in the median, and by about 0.3 e at most, in perchlorates, where our DFT code's match a calculation with all the electrons."}, "notes": ["A Bader charge is not an oxidation state: in a salt it's usually smaller, and in an alloy it also counts how the atoms share the space.", "Our own script averages the atoms' charges, and gives any maximum of the density on a bond between two like atoms of a non-metal or metalloid to those atoms.", "Electrons between the atoms, as in an electride, count as an atom's unless the density has a maximum there.", "The values leave out spin–orbit coupling."], "structure": {"cell": {"a": 2.732, "c": 6.687}, "sites": [["Rh", "1a", 0, 0, 0], ["Ir", "1b", "1/3", "2/3", 0.3185], ["Pt", "1c", "2/3", "1/3", 0.6602]], "relaxed_in": "r²SCAN", "starting_structure": "a calculated one from the Alexandria database"}, "values": {"mean_charges_e": {"Rh": 0.13, "Ir": 0.01, "Pt": -0.14}, "mean_basin_volumes_Å3": {"Rh": 13.4, "Ir": 14.6, "Pt": 15.2}}, "ground_state": {"method": "r²SCAN", "program": "our DFT code", "energy_above_hull_meV_per_atom": 45, "magnetic_order": "none"}, "run_times": {"this_property": ["Our DFT code, r²SCAN single point with Bader charges (3 atoms, 4,608 k-points): 48 s on 4 vCPUs (Intel Xeon)."]}}